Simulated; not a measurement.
{"formula": "K3Y2ScSe6", "space_group": "C2/m", "property": "spin–orbit splittings at the band edges", "method": {"name": "r²SCAN with spin–orbit coupling", "program": "dft", "known_error": "In our tests on 11 semiconductors with no atom heavier than tellurium, r²SCAN's split-off energies were typically 5% under the measured ones (in Carrier and Wei, arXiv:cond-mat/0403409), while its gaps are usually too narrow, and its spin splittings have had only one test against measurement (Sakano et al., arXiv:1205.3005)."}, "notes": ["The bands, and so the gap, were made self-consistent with spin–orbit coupling, with no atom moved.", "The crystal has an inversion, which with time reversal keeps every level twofold, so no band's spins are split.", "Coordinates of k are in the reciprocal axes of the conventional cell.", "The remaining notes are on the crystal's structure and ground state.", "The gap in r²SCAN+rVV10 is typically 20 to 30% too narrow, by our tests."], "caution": "Some of these results are doubtful; see the notes after them.", "structure": {"cell": {"a": 7.122, "b": 12.336, "c": 7.907, "beta": 107.5}, "sites": [["K", "2a", 0, 0, 0], ["K", "4g", 0, 0.3306, 0], ["Y", "4h", 0, 0.1664, 0.5], ["Sc", "2d", 0, 0.5, 0.5], ["Se", "4i", 0.2469, 0, 0.7049], ["Se", "8j", 0.2288, 0.3392, 0.7041]], "relaxed_in": "r²SCAN+rVV10", "starting_structure": "a calculated one from the Alexandria database"}, "values": {"r²SCAN_gap_without_the_coupling_eV": 2.08, "r²SCAN_gap_with_the_coupling_eV": 1.95, "valence_top_at": "Γ", "conduction_bottom_at": "zone-boundary point k = (0, 1, 0)", "valence_spin_splitting_meV": 0, "valence_spin_splitting_coefficient_α_eV_Å": 0, "conduction_spin_splitting_meV": 0, "conduction_spin_splitting_coefficient_α_eV_Å": 0}, "ground_state": {"method": "r²SCAN+rVV10", "program": "dft", "energy_above_hull_meV_per_atom": 7, "magnetic_order": "none"}, "notes_on_the_results": {"notes": ["Without the coupling, the valence edge at Γ has three levels within 373 meV. With it, the second pair of levels there lies 177 meV lower than the first, and the third 616 meV lower. The closest fit to one threefold level has a split-off energy of 404 meV. That doesn't count as a value, since levels so far apart may be unrelated, and fit by chance.", "Without the coupling, the conduction edge isn't a threefold level that lies clear of the other bands, so it gets no split-off energy."]}, "run_times": {"this_property": ["r²SCAN single point, 2 runs (12 atoms): 13 s (30 k-points) and 29 s (120 k-points) on 4 vCPUs (Intel Xeon).", "r²SCAN single point with band energies (12 atoms, 30 k-points, bands at 76 k-points): 6 s on 16 vCPUs (AMD EPYC).", "r²SCAN single point with band energies, 2 runs (12 atoms, 30 k-points): 13 s (bands at 18 k-points) and 16 s (bands at 10 k-points) on 4 vCPUs (Intel Xeon).", "r²SCAN+SOC single point with band energies (12 atoms, 30 k-points, with a search for the band edges over many further k-points): 22 s on 16 vCPUs (AMD EPYC).", "Together these used 12 vCPU-minutes."]}}